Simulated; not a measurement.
{"formula": "Rb3Bi", "space_group": "P6_3/mmc", "property": "electric field gradients and quadrupole couplings", "method": {"name": "r²SCAN+rVV10", "program": "dft", "known_error": "In our tests on 74 crystals, 83 quadrupole couplings of various elements lay typically 10% from the measured ones, and within 25% four times in five, though small ones can be far off."}, "notes": ["The gradients are for atoms at rest. Vzz is the tensor's principal value of largest size. A coupling is the size of eQVzz/h, for the isotope's tabulated quadrupole moment Q (Stone, IAEA, INDC(NDS)-0833, 2021, and for Bi arXiv:2503.19488). A site's number counts its element's sites in the structure's order. The gradients are calculated with harder PAW data than usual, which can change the gradients at elements other than Bi by about a tenth.", "Spin–orbit coupling is left out, which can move the gradients at and beside Bi. In our tests it moved some heavy elements' by next to nothing, and Bi's in Bi₂Se₃ by over half.", "The remaining notes are on the crystal's structure and ground state.", "Without spin–orbit coupling, the gap in r²SCAN+rVV10 of a compound of Pb, Bi or Po can be far wider than the real one, as it is in PbTe and Bi₂Te₃.", "With spin–orbit coupling a gap in r²SCAN+rVV10 is usually too narrow, so it needn't be nearer the real one than the gap without."], "structure": {"cell": {"a": 6.407, "c": 11.307}, "sites": [["Rb", "2b", 0, 0, 0.25], ["Rb", "4f", "1/3", "2/3", 0.5833], ["Bi", "2c", "1/3", "2/3", 0.25]], "relaxed_in": "r²SCAN+rVV10", "starting_structure": "a calculated one from the Materials Project"}, "values": {"sites": {"Rb1": {"Vzz_1e21_V_per_m2": 8.02, "asymmetry": 0.0, "isotope": "87Rb", "quadrupole_coupling_size_MHz": 25.9, "highest_NQR_line_MHz": 12.9}, "Rb2": {"Vzz_1e21_V_per_m2": -2.3, "asymmetry": 0.0, "isotope": "87Rb", "quadrupole_coupling_size_MHz": 7.42, "highest_NQR_line_MHz": 3.71}, "Bi": {"Vzz_1e21_V_per_m2": 7.12, "asymmetry": 0.0, "Vzz_axis": "along c (towards a neighbouring Rb)", "isotope": "209Bi", "quadrupole_coupling_size_MHz": 72.6, "highest_NQR_line_MHz": 12.1}}}, "ground_state": {"method": "r²SCAN+rVV10", "program": "dft", "energy_above_hull_meV_per_atom": 0, "magnetic_order": "none"}, "notes_on_the_results": {"notes": ["By Löwdin's projections, Bi's p orbital along the axis of Vzz holds 1.55 electrons, and the two across it 1.58 each on average. These counts move charge from anions to cations, so they compare only between sites with like neighbours, and to about 0.03 electron. In our tests an imbalance of under 0.2 electron followed the gradient poorly."]}, "run_times": {"this_property": ["r²SCAN+rVV10 single point with electric field gradients (8 atoms, 144 k-points, 800 eV cutoff): 42 s on 4 vCPUs (AMD EPYC).", "r²SCAN+rVV10 single point (8 atoms, 144 k-points): 11 s on 4 vCPUs (AMD EPYC).", "Together these used 3.5 vCPU-minutes."]}}